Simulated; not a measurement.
{"formula": "Zr5Bi3S", "space_group": "P6_3/mcm", "property": "relaxed structure and formation energy", "method": {"name": "r²SCAN", "program": "dft", "known_error": "On compounds other than oxides and halides in our tests, it missed measured formation enthalpies by 0.06 eV per atom and volumes by 1.6% on average. Its competing phases and elements may have used any of our builds. Put on one zero, their energies agreed within 0.13 meV per atom in nine of ten, but about one magnetic run in fifty ended in another state."}, "notes": ["A learned potential took the relaxation's first steps, and DFT finished it. No distortion of lower symmetry was looked for, except any that an order of spins or orbitals brings, so the crystal may be unstable against one.", "The values with spin–orbit coupling rest on a further run, with no atom moved. All the others leave it out. In our tests on four compounds of Pb, formation energies lay 0.12 eV per atom below measured enthalpies on average without the coupling, and 0.03 below with it.", "The hull is built from a list of measured and predicted phases of these elements, in the same method. Most of those were relaxed by a learned potential and then loosely by DFT, which in a few left the potential's cell as it was.", "In our tests the cohesive energies of 22 transition metals missed by 0.4 eV per atom on average, and a compound carries its elements' errors in proportion.", "Without spin–orbit coupling, which lowers free atoms of Tl, Pb, Bi and Po, the cohesive energy is too high.", "The states at the Fermi level are averaged over about 0.1 eV.", "A label such as Zr1 counts that element's sites, in the structure's order.", "Our list of phases has no other structure of this formula, so none was compared."], "structure": {"cell": {"a": 8.611, "c": 6.202}, "sites": [["Zr", "4d", "1/3", "2/3", 0], ["Zr", "6g", 0.2446, 0, 0.25], ["Bi", "6g", 0.6011, 0, 0.25], ["S", "2b", 0, 0, 0]], "relaxed_in": "r²SCAN", "before_relaxation": {"source": "a guess, made by putting other elements into another crystal's structure, and relaxing or resizing it with learned potentials", "space_group": "P6_3/mcm", "cell": {"a": 8.643, "c": 6.155}, "sites": [["Zr", "4d", "1/3", "2/3", 0], ["Zr", "6g", 0.2445, 0, 0.25], ["Bi", "6g", 0.6013, 0, 0.25], ["S", "2b", 0, 0, 0]]}}, "values": {"formation_energy_eV_per_atom": -0.767, "energy_above_hull_meV_per_atom": 8, "cohesive_energy_eV_per_atom": 5.02, "band_gap_eV": 0.0, "states_at_fermi_level_per_eV_per_atom": 0.46, "unenhanced_sommerfeld_coefficient_mJ_per_K2_per_mol_of_atoms": 1.09, "density_g_per_cm3": 9.3, "volume_Å3_per_atom": 22.13, "magnetic_order": "none", "formation_energy_with_spin_orbit_eV_per_atom": -0.734, "band_gap_with_spin_orbit_eV": 0.0, "states_at_fermi_level_with_spin_orbit_per_eV_per_atom": 0.46, "dimensions_of_bonding": 3, "is_polar": false, "nearest_neighbours_Å": {"Zr–S": 2.62, "Zr–Bi": 3.0}, "neighbours": {"Zr1": "6 Bi at 3.06 Å and 8 Zr (2 at 3.10 and 6 at 3.66 Å)", "Zr2": "2 S at 2.62 Å (73° apart), 5 Bi (2 at 3.00, 1 at 3.07 and 2 at 3.37 Å) and 10 Zr (2 at 3.65, 4 at 3.66 and 4 at 3.75 Å)", "Bi": "9 Zr at 3.00 to 3.37 Å and 2 Bi at 3.56 Å", "S": "6 Zr at 2.62 Å [SZr₆ octahedron]"}, "lowest_mixture_of_other_formulas": [{"formula": "Zr10Bi7", "space_group": "P-31m", "share_of_atoms": 0.63, "formation_energy_eV_per_atom": -0.463, "structure_is_by_analogy": true}, {"formula": "ZrS", "space_group": "P-6m2", "share_of_atoms": 0.222, "formation_energy_eV_per_atom": -1.859, "structure_is_by_analogy": true}, {"formula": "ZrBi", "space_group": "Cmcm", "share_of_atoms": 0.148, "formation_energy_eV_per_atom": -0.477, "structure_is_from": "the Materials Project"}], "energy_above_that_mixture_meV_per_atom": 8}, "notes_on_the_results": {"notes": ["The formation energy is relative to ω-Zr (lower in r²SCAN than its usual form), rhombohedral Bi and orthorhombic S₈.", "The relaxed crystal is itself among the listed phases, one built by analogy with a form of Zr₅Sb₃S.", "No lower state came from starting with parallel spins."]}, "run_times": {"relaxation_and_ground_state": ["The learned potential PET-MAD, first guess at the structure, which DFT may not use (18 atoms): 9 s on 4 vCPUs (Intel Xeon).", "r²SCAN single point, 4 runs (18 atoms): from 23 s (96 k-points, light settings) to 49 s (96 k-points, spin-polarised, light settings) on 4 vCPUs (Intel Xeon), summing to 2.4 min.", "r²SCAN single point (18 atoms, 288 k-points): 14 s on 16 vCPUs (Intel Xeon).", "r²SCAN relaxation (18 atoms, 150 k-points, 5 steps): 21 s on 16 vCPUs (Intel Xeon).", "r²SCAN single point with band energies (18 atoms, 175 k-points, bands at 78 k-points): 18 s on 16 vCPUs (Intel Xeon).", "r²SCAN single point with density of states (18 atoms, 80 k-points, 640-point k-mesh for the density of states): 13 s on 16 vCPUs (Intel Xeon).", "r²SCAN+SOC single point with density of states (18 atoms, 80 k-points, 640-point k-mesh for the density of states): 50 s on 16 vCPUs (Intel Xeon).", "Together these used 41 vCPU-minutes."]}}